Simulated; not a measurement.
{"formula": "Sr2SnO4", "space_group": "P4_2/ncm", "property": "electric field gradients and quadrupole couplings", "method": {"name": "r²SCAN", "program": "dft", "known_error": "In our tests on 74 crystals, 83 quadrupole couplings of various elements lay typically 10% from the measured ones, and within 25% four times in five, though small ones can be far off."}, "notes": ["The gradients are for atoms at rest. Vzz is the tensor's principal value of largest size. A coupling is the size of eQVzz/h, for the isotope's tabulated quadrupole moment Q (Stone, IAEA, INDC(NDS)-0833, 2021). A site's number counts its element's sites in the structure's order.", "Spin–orbit coupling is left out, which can move the gradients at and beside Sn. In our tests it moved some heavy elements' by next to nothing, and Bi's in Bi₂Se₃ by over half.", "The remaining notes are on the crystal's structure and ground state.", "The gap in r²SCAN is typically 20 to 30% too narrow, by our tests."], "values": {"sites": {"Sr": {"Vzz_1e21_V_per_m2": -5.03, "asymmetry": 0.46, "isotope": "87Sr", "quadrupole_coupling_size_MHz": 37.1, "highest_NQR_line_MHz": 6.08}, "Sn": {"Vzz_1e21_V_per_m2": -7.74, "asymmetry": 0.21}, "O1": {"Vzz_1e21_V_per_m2": 8.34, "asymmetry": 0.15, "Vzz_axis": "at right angles to c (towards a neighbouring Sn)", "isotope": "17O", "quadrupole_coupling_size_MHz": 5.16, "highest_NQR_line_MHz": 1.54}, "O2": {"Vzz_1e21_V_per_m2": 8.19, "asymmetry": 0.09, "Vzz_axis": "at right angles to c (towards a neighbouring Sn)", "isotope": "17O", "quadrupole_coupling_size_MHz": 5.07, "highest_NQR_line_MHz": 1.52}, "O3": {"Vzz_1e21_V_per_m2": 5.12, "asymmetry": 0.12, "Vzz_axis": "towards a neighbouring Sn", "isotope": "17O", "quadrupole_coupling_size_MHz": 3.17, "highest_NQR_line_MHz": 0.949}}}, "structure": {"origin_choice": 2, "cell": {"a": 5.773, "c": 12.502}, "sites": [["Sr", "8i", 0.0116, 0.0116, 0.1468], ["Sn", "4c", 0, 0, 0.5], ["O", "4a", 0.75, 0.25, 0], ["O", "4e", 0.25, 0.25, 0.4753], ["O", "8i", 0.0364, 0.0364, 0.6628]], "relaxed_in": "r²SCAN", "starting_structure": "a calculated one from the Materials Project"}, "ground_state": {"method": "r²SCAN", "program": "dft", "energy_above_hull_meV_per_atom": 0, "magnetic_order": "none"}, "notes_on_the_results": {"notes": ["By Löwdin's projections, O1's p orbital along the axis of Vzz holds 1.55 electrons, and the two across it 1.77 each on average; O2's p orbital along the axis of Vzz holds 1.55 electrons, and the two across it 1.77 each on average; O3's p orbital along the axis of Vzz holds 1.58 electrons, and the two across it 1.73 each on average. These counts move charge from anions to cations, so they compare only between sites with like neighbours, and to about 0.03 electron. They can explain a change of tens of percent in a gradient, but no smaller one.", "The remaining notes are on the crystal's structure and ground state.", "The crystal's relaxation began in space group Pccn with 28 atoms in the primitive cell, and ended within 0.03 Å of the higher symmetry of space group P4_2/ncm."]}, "run_times": {"this_property": ["r²SCAN single point with electric field gradients (28 atoms, 100 k-points): 11 s on 16 vCPUs (Intel Xeon).", "r²SCAN single point (28 atoms, 100 k-points): 15 s on 16 vCPUs (AMD EPYC).", "Together these used 6.9 vCPU-minutes."]}}